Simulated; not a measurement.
{"formula": "Ba3GeSe4", "space_group": "Pm", "property": "refractive index and optical absorption", "method": {"name": "r²SCAN+rVV10 by independent particles, moved to HSE06's gap, without excitons, local fields, phonons or spin–orbit coupling", "program": "dft", "known_error": "In our tests on 54 crystals with direct gaps over 1.2 eV, it missed the refractive index measured below the gap by 3% on average, while Abbe numbers were about a quarter too high, and absorption near the edge was often only half the measured."}, "notes": ["The onsets share the error of HSE06's gap. In our tests on 150 semiconductors to which it gave 1 to 4 eV, HSE06 missed the measured gap by 0.3 eV on average, and was up to about 1 eV too narrow in ionic ones.", "Coordinates of k are in the reciprocal axes of the conventional cell.", "The remaining notes are on the crystal's structure and ground state.", "The gap in r²SCAN+rVV10 is typically 20 to 30% too narrow, by our tests."], "caution": "Some of these results are doubtful; see the notes after them.", "structure": {"cell": {"a": 4.621, "b": 4.576, "c": 12.586, "beta": 95.28}, "sites": [["Ba", "1a", 0, 0, 0], ["Ba", "1a", 0.1408, 0, 0.546], ["Ba", "1b", 0.5699, 0.5, 0.2705], ["Ge", "1b", 0.4637, 0.5, 0.7827], ["Se", "1a", 0.0655, 0, 0.2566], ["Se", "1a", 0.7411, 0, 0.7574], ["Se", "1b", 0.5001, 0.5, 0.9887], ["Se", "1b", 0.6296, 0.5, 0.5172]], "relaxed_in": "r²SCAN+rVV10", "starting_structure": "a calculated one from the Open Quantum Materials Database"}, "values": {"refractive_index_at_long_wavelengths": 2.6, "electronic_permittivity": 6.77, "refractive_index_at_589_nm": 2.93, "refractive_index_at_589_nm_by_polarisation": {"at 19° from a": 2.49, "at 25° from c": 2.73, "along b": 3.57}, "birefringence_at_long_wavelengths": 0.447, "birefringence_at_589_nm": 1.077, "abbe_number": null, "onset_of_direct_absorption_at_1_per_μm_eV": 1.59, "onset_above_band_gap_eV": 0.03, "onset_of_direct_absorption_at_10_per_μm_eV": 2.0, "direct_absorption_at_589_nm_per_μm": 15, "efficiency_of_an_ideal_solar_cell_0.5_μm_thick_by_direct_absorption_percent": 29.8}, "ground_state": {"method": "r²SCAN+rVV10", "program": "dft", "energy_above_hull_meV_per_atom": 123, "magnetic_order": "none"}, "notes_on_the_results": {"notes": ["Every transition is moved up by 0.41 eV, which makes the least direct gap 1.59 eV, as in HSE06. The band gap in HSE06 is 1.56 eV, and without phonons nothing is absorbed between the two.", "The transition across r²SCAN+rVV10's least direct gap, at a point near k = (0.49, 0.09, −0.53), is weak: its Kane energy 2|p|²/m is 0.66 eV, as a mean over polarisations. The first transition at that point whose mean Kane energy is 1 eV or more lies 0.51 eV higher.", "Some polarisation reaches 1 per μm at 1.59 eV, and at 1.71 eV all of them do, a spread of 0.13 eV. The first polarisation lies along b and the last at 48° from c, 90° apart.", "Up to 9 eV, the mean ε₂, smoothed by 0.1 eV, has peaks of 4.2 at 2.1 eV, 7.6 at 3.6 eV, 6.2 at 5.0 eV and 7.4 at 6.5 eV.", "Light of 589 nm lies above the direct gap, so the index there is the real part of a complex one, which we haven't tested and which can change fast with the wavelength. The mean index doesn't rise from 656 nm to 486, where it is 3.01 and 2.69, so it has no Abbe number.", "The mean indices, the absorption, its onsets and the efficiency are from n and k averaged over the three principal polarisations, whose permittivities are the eigenvalues of the complex tensor. The electronic permittivity is the mean of those eigenvalues in the static limit, and so needn't be the mean index squared. At 589 nm the three polarisations have indices of 2.50, 2.73 and 3.57, and coefficients 4πk/λ of 5.5, 3.4 and 35 per μm. The onsets that are given for single polarisations are for linear ones, which needn't be these. Where the polarisations differ much, a real film or powder can be far from their mean, depending on its grains' size and orientation.", "Sunlight (AM1.5G) offers 27.0 mA/cm² above the band gap of 1.56 eV, of which a film 500 nm thick on a mirror, with no reflection at its front, absorbs 25.7. With only the radiative loss of a perfect absorber with that gap, a film's efficiency would be 29.8%.", "Spin–orbit coupling, which is left out, narrows the least direct gap by 0.11 eV, and may move the onsets by as much."]}, "run_times": {"this_property": ["HSE06 single point with band energies (8 atoms, 60 k-points, bands at 7 k-points): 23 s on 16 vCPUs (AMD EPYC).", "r²SCAN+rVV10 single point with independent-particle optics (8 atoms, 60 k-points, 30-point k-mesh for the optics, 116 bands, k·p interpolation between the k-points): 68 s on 4 vCPUs (AMD EPYC).", "r²SCAN+rVV10 single point with independent-particle optics (8 atoms, 60 k-points, 1 k-point for the optics, 29 empty bands): 45 s on 4 vCPUs (AMD EPYC).", "Together these used 14 vCPU-minutes."]}}